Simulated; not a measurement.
{"formula": "CuSc5Te8", "space_group": "F-43m", "property": "band gap", "method": {"name": "HSE06, without phonons or spin–orbit coupling, but for the values that name the coupling", "program": "dft", "known_error": "In our tests on 80 compounds of Cu or Ag, HSE06 missed the measured gap by 0.35 eV on average, and was usually too narrow."}, "notes": ["The change that spin–orbit coupling makes to the gap is from HSE06 made self-consistent with it."], "values": {"band_gap_eV": 1.2, "gap_type": "direct", "valence_top_at": "Γ", "conduction_bottom_at": "Γ", "least_direct_gap_eV": 1.2, "band_gap_with_spin_orbit_eV": 0.96, "least_direct_gap_with_spin_orbit_eV": 0.96}, "structure": {"cell": {"a": 11.921}, "sites": [["Cu", "4a", 0, 0, 0], ["Sc", "4c", 0.25, 0.25, 0.25], ["Sc", "16e", 0.6316, 0.6316, 0.6316], ["Te", "16e", 0.3836, 0.3836, 0.3836], ["Te", "16e", 0.8739, 0.8739, 0.8739]], "relaxed_in": "r²SCAN+rVV10", "starting_structure": "a calculated one from the Alexandria database"}, "ground_state": {"method": "r²SCAN+rVV10", "program": "dft", "energy_above_hull_meV_per_atom": 70, "band_gap_eV": 0.7, "band_gap_with_spin_orbit_eV": 0.52, "magnetic_order": "none"}, "run_times": {"this_property": ["HSE06 single point, 2 runs (14 atoms): 12 s (2×2×2 k-mesh) and 38 s (4×4×4 k-mesh) on 16 vCPUs (AMD EPYC).", "HSE06+SOC single point (14 atoms, 2×2×2 k-mesh): 54 s on 16 vCPUs (AMD EPYC).", "Together these used 28 vCPU-minutes."]}}